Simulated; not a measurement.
{"formula": "Sn", "space_group": "I4_1/amd", "property": "phonon spectrum", "method": {"name": "harmonic phonons by finite displacements in r²SCAN", "program": "The DFT code for the forces and phonopy 4.13 for the interpolation, with our own scripts for the force constants and sums", "known_error": "In our tests on crystals that r²SCAN makes metals without moments, the entropy at 298 K was typically 2% from the measured one and at worst 13% too low (13 crystals), the highest optical frequency at Γ, without any longitudinal shift, typically 4% and at worst 14% (14), and the zone's boundary wasn't tested."}, "notes": ["The force constants are from frozen waves at 8 distinct wavevectors, on a superlattice that is at least 11 Å across.", "The electrons are smeared by 0.15 eV, which weakens any anomaly that comes from the Fermi surface.", "The sums over the modes are given whether or not the crystal survives to each temperature, and leave out anharmonicity, thermal expansion and the electrons' part.", "The k-points can move a metal's low modes far: in our tests a denser mesh raised one by half in one metal, and made a large imaginary one real in another.", "An instability that the Fermi surface causes between the calculated wavevectors could be missed, as could a weak one to a uniform strain.", "The Debye temperature is that of a Debye spectrum with the same mean frequency, and can lie far from the usual one, which rests on the sound waves.", "The dispersion's lines are in the reciprocal axes of the conventional cell, and run from Γ up to the wave that doubles the primitive cell. A point with * is interpolated, which is least sure for the lowest branches, and can make a real mode imaginary.", "Wavevectors q are in the reciprocal axes of the conventional cell.", "The values leave out spin–orbit coupling.", "The remaining notes are on the crystal's structure and ground state.", "A real form can lie above another if it is made at high pressure or temperature. DFT can also misrank two forms, as r²SCAN puts rutile above anatase, and hcp Co above bcc.", "r²SCAN puts grey tin, the reference for Sn, about 0.1 eV per atom too far below white tin, the metal (against the real difference in Mehl et al., arXiv:2010.07168). So a metal's formation energy can be about 0.1 eV too high for each Sn atom, as our fit to measured intermetallics also finds, with a wide scatter. That changes its energy above the hull only where elemental Sn is a competing phase."], "caution": "The crystal's structure or ground state is in some doubt; see the notes after the results.", "values": {"has_imaginary_modes": false, "highest_frequency_cm-1": 131, "optical_frequencies_at_gamma_cm-1": [49, 123, 123], "frequencies_at_zone_boundary_cm-1": {"q = (1/2, 1/2, 0)": [34, 34, 103, 103, 107, 107], "q = (0, 0, 1)": [36, 36, 46, 46, 131, 131], "q = (1/2, 0, 1/2)": [46, 63, 69, 105, 115, 127]}, "dispersion_cm-1": {"(ζ, 0, 0)": {"ζ = 0": [0, 0, 0, 49, 123, 123], "ζ = 1/4*": [8, 25, 36, 65, 120, 125], "ζ = 1/2*": [22, 38, 39, 103, 105, 130], "ζ = 3/4*": [35, 39, 43, 71, 125, 131], "ζ = 1": [36, 36, 46, 46, 131, 131]}, "(ζ, ζ, 0)": {"ζ = 0": [0, 0, 0, 49, 123, 123], "ζ = 1/8*": [6, 19, 34, 53, 123, 123], "ζ = 1/4*": [17, 27, 65, 69, 120, 123], "ζ = 3/8*": [29, 32, 87, 90, 114, 118], "ζ = 1/2": [34, 34, 103, 103, 107, 107]}, "(0, 0, ζ)": {"ζ = 0": [0, 0, 0, 49, 123, 123], "ζ = 1/4*": [27, 27, 86, 93, 125, 125], "ζ = 1/2*": [46, 46, 90, 93, 127, 127], "ζ = 3/4*": [35, 35, 81, 89, 130, 130], "ζ = 1": [36, 36, 46, 46, 131, 131]}}, "density_of_states": {"bin_width_cm-1": 10, "percent_of_modes": [0, 1, 2, 7, 12, 8, 8, 7, 9, 8, 8, 10, 20, 1]}, "mean_frequency_cm-1": 84, "debye_temperature_of_the_mean_frequency_K": 161, "widest_gap_cm-1": 0, "zero_point_energy_meV_per_atom": 15.6, "vibrational_free_energy_meV_per_atom": {"50 K": 14, "100 K": 4, "200 K": -30, "298 K": -76, "600 K": -263, "1000 K": -570}, "vibrational_entropy_J_per_K_mol_atoms": {"50 K": 10.9, "100 K": 24.2, "200 K": 40.2, "298 K": 50.0, "600 K": 67.3, "1000 K": 80.0}, "isochoric_heat_capacity_J_per_K_mol_atoms": {"50 K": 15.6, "100 K": 21.8, "200 K": 24.1, "298 K": 24.6, "600 K": 24.8, "1000 K": 24.9}, "isochoric_specific_heat_at_298_K_J_per_g_K": 0.207, "mean_on_site_force_constant_N_per_m": {"Sn": 57}, "rms_displacement_along_one_axis_at_298_K_Å": {"Sn": 0.133}, "rms_displacement_along_one_axis_at_0_K_Å": {"Sn": 0.046}, "rms_displacement_by_axis_at_298_K_Å": {"Sn": {"c": 0.147, "perpendicular to c": 0.126}}}, "measured": ["The measured heat capacity is 27 J/(K·mol of atoms), at 298.15 K (quoted by the CRC Handbook of Chemistry and Physics, 2000).", "The measured standard entropy is 51.2 J/(K·mol of atoms), at 298.15 K (quoted by the CRC Handbook of Chemistry and Physics, 2000).", "The measured highest Raman-active phonon that isn't an LO mode is 125 cm⁻¹, at room temperature, by Raman spectroscopy, on a film (Edirisinghe et al., arXiv:2407.17609, 2024).", "A measured heat capacity is at constant pressure, and so tends to lie above one at constant volume. It also includes any share of the spins and of the conduction electrons.", "A measured entropy includes any share of the spins and of the conduction electrons, and what expansion adds, which a value at a fixed volume leaves out.", "A measured frequency includes anharmonicity, which a harmonic one leaves out, and a mode that the measurement doesn't see can lie higher.", "Measured: Debye temperature 200 K (compiled low-temperature limit).", "Measured: Debye temperature 195 K (white, calorimetric, low-temperature limit).", "Measured: heat capacity 26.8 J/(mol K) (body-centered tetragonal, 298 K).", "Measured: heat capacity 27.3 J/(mol K) (white, 298 K).", "Measured: heat capacity 26.8 J/(mol K) (body-centred tetragonal).", "Measured: highest zone-centre phonon 126.6 cm⁻¹ (β-Sn, Γ5 mode, zero-pressure value of fit to pressure data, Raman spectroscopy).", "Measured: highest zone-centre phonon 132.5 cm⁻¹ (β-Sn, Γ5 mode, neutron scattering).", "Measured: standard entropy 51.55 J/(mol K) (β (white), 298.15 K).", "Measured: standard entropy 51.5 J/(mol K) (298.15 K)."], "structure": {"origin_choice": 2, "cell": {"a": 5.881, "c": 3.19}, "sites": [["Sn", "4a", 0, 0.75, 0.125]], "relaxed_in": "r²SCAN", "starting_structure": "a measured one from the Crystallography Open Database"}, "ground_state": {"method": "r²SCAN", "program": "dft", "energy_above_hull_meV_per_atom": 126, "magnetic_order": "none"}, "notes_on_the_results": {"notes": ["The zone's boundary is listed only where a wave doubles the cell. The softest mode there moves the atoms mostly along c.", "The spectrum has no gap wider than 6 cm⁻¹.", "The remaining notes are on the crystal's structure and ground state.", "Another structure of this formula, a measured one (COD 9008568) in space group Fd-3m, lies 126 meV per atom below the crystal."]}, "run_times": {"this_property": ["r²SCAN single point, 13 runs: from 12 s (2 atoms, 4,608 k-points) to 73 s (12 atoms, 768 k-points) on 16 vCPUs, summing to 8.6 min.", "phonopy, phonon spectrum and thermal properties from given force constants (2 atoms): 1 s on 4 vCPUs (Intel Xeon).", "phonopy, phonon density of states from given force constants (2 atoms): 1 s on 4 vCPUs (Intel Xeon).", "phonopy, phonon dispersion from given force constants (2 atoms): 1 s on 4 vCPUs (Intel Xeon).", "Together these used 2.3 vCPU-hours."]}}